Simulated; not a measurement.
{"formula": "UMoB4", "space_group": "Cmmm", "property": "plasma frequency and Fermi velocity", "method": {"name": "r²SCAN", "program": "The DFT code and BoltzTraP2 26.3.1", "known_error": "In our tests on 28 metals, its plasma frequencies missed the measured ones by 13% in the median and were mostly too high, most of all in the magnets Fe and FeSn, at 1.7 and 2.6 times the measured."}, "notes": ["BoltzTraP2 interpolated the bands from 5166 irreducible k-points. The sums over the Fermi surface are at 300 K, without spin–orbit coupling, averaged over magnetic domains. The plasma frequency is Drude's, unscreened. All electrons are taken to have one mean free path λ, which isn't calculated. Correlations that make electrons heavier are left out.", "In reality an actinide's 5f bands are much changed by spin–orbit coupling and by correlation, which are left out, so these figures are only a rough guide wherever those bands reach the Fermi level.", "These are the figures of the magnetic order that is given, and can change much with that order.", "The remaining notes are on the crystal's structure and ground state.", "A partly filled 5f shell has several states in r²SCAN, and a calculation can end in one that is up to 0.1 eV per atom above the lowest, with another gap and another ranking of the magnetic orders. In our tests, r²SCAN's volumes for metals with moments on uranium ran from 4% too small to 7% too large.", "DFT can miss strong correlation in the 5f bands of uranium, so the real states at the Fermi level may be quite different.", "r²SCAN can give a metal moments that are too large, or that the real one lacks, and can choose the wrong order."], "caution": "The crystal's structure or ground state is in some doubt; see the notes after the results.", "structure": {"cell": {"a": 7.329, "b": 9.377, "c": 3.687}, "sites": [["U", "4i", 0, 0.1995, 0], ["Mo", "4g", 0.3207, 0, 0], ["B", "4h", 0.1218, 0, 0.5], ["B", "4j", 0, 0.4072, 0.5], ["B", "8q", 0.2246, 0.3416, 0.5]], "relaxed_in": "r²SCAN", "starting_structure": "a calculated one from the Materials Project"}, "values": {"plasma_frequency_eV": 1.79, "rms_fermi_velocity_1e5_m_per_s": 1.77, "resistivity_times_mean_free_path_1e-16_ohm_m2": 29.1, "lowest_plasma_frequency_eV": 1.66, "highest_plasma_frequency_eV": 1.91, "resistivity_times_mean_free_path_along_best_axis_1e-16_ohm_m2": 24.9, "resistivity_times_mean_free_path_along_worst_axis_1e-16_ohm_m2": 33.3}, "ground_state": {"method": "r²SCAN", "program": "dft", "energy_above_hull_meV_per_atom": 4, "magnetic_order": "antiferromagnetic"}, "notes_on_the_results": {"notes": ["The plasma frequency is 1.91 eV along c, 1.79 along b and 1.66 along a, with a root mean square of 1.79. On their own k-mesh, these sums have 0.41 states per eV and atom at the Fermi level.", "The resistivity times λ is 24.9 × 10⁻¹⁶ Ω m² along c, 30.2 along b and 33.3 along a, with a harmonic mean of 29.1.", "The remaining notes are on the crystal's structure and ground state.", "The ground state's moments on uranium are the spins alone, without the orbital moments that spin–orbit coupling brings. The real moments on uranium, and their order, may be quite different, and in many such metals they vanish."]}, "run_times": {"this_property": ["r²SCAN single point with band energies, 21 runs (24 atoms, 480 k-points, spin-polarised): from 90 s (bands at 95 k-points) to 3.0 min (bands at 574 k-points) on 16 vCPUs (AMD EPYC), summing to 47 min.", "BoltzTraP2, band interpolation and Boltzmann transport, 4 runs (24 atoms, 16 bands): from 5 s (95 irreducible k-points) to 17 s (1,891 irreducible k-points) on 4 vCPUs (Intel Xeon), summing to 33 s.", "BoltzTraP2, band interpolation and Boltzmann transport (24 atoms, 16 bands, 5,166 irreducible k-points): 68 s on 32 vCPUs (AMD EPYC).", "Together these used 13 vCPU-hours."]}}